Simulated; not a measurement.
{"formula": "Hg2PBrCl", "space_group": "C2/m", "property": "point defect", "of": {"defect": "Cl vacancy"}, "method": {"name": "HSE06 supercell at one k-point, with the atoms held where r²SCAN+rVV10 left them after a search in PBEsol, and corrected for its size", "program": "VASP 6.6.1, with our DFT code for the band gap and the permittivities, and pydefect 0.10.1 for the correction", "known_error": "Seven anion vacancies' levels were 0.5 eV from measured ones on average."}, "notes": ["Charges from +3 to −1 were calculated, in a supercell of 50 atoms whose images lie 11.2 Å apart. There, at one mean-value k-point, away from Γ, VASP relaxed 15 defect structures with PBEsol, and then, with r²SCAN+rVV10, the best at each charge that the defect held. A relaxation stops, often at its first step in the second functional, once it is predicted to gain under 4 meV more in the first or 8 meV in the second, and that gain is counted. One that runs out of steps may have up to 50 meV left. The size correction (after Kumagai and Oba) uses a static permittivity of 17 to 27 by axis.", "The remaining notes are on the crystal's structure and ground state.", "The gap in r²SCAN+rVV10 is typically 20 to 30% too narrow, by our tests."], "caution": "Some of these results are doubtful; see the notes after them.", "structure": {"cell": {"a": 8.857, "b": 8.064, "c": 7.735, "beta": 117.53}, "sites": [["Hg", "4e", 0.25, 0.25, 0], ["Hg", "4i", 0.2227, 0, 0.4266], ["P", "4i", 0.139, 0, 0.081], ["Br", "4h", 0, 0.2293, 0.5], ["Cl", "4i", 0.391, 0, 0.7826]], "relaxed_in": "r²SCAN+rVV10", "starting_structure": "a calculated one, made by putting other elements into a structure from the Materials Project or the Crystallography Open Database and relaxing it with the learned potential PET-OMat"}, "values": {"host_band_gap_eV": 2.13, "stable_charges": [1, -1], "transition_levels": [{"charges": "+1/-1", "above_valence_band_eV": 1.87, "below_conduction_band_eV": 0.26}]}, "ground_state": {"method": "r²SCAN+rVV10", "program": "our DFT code", "energy_above_hull_meV_per_atom": 0, "magnetic_order": "none"}, "notes_on_the_results": {"notes": ["VASP then ran HSE06 on three of the defect's structures and on the perfect cell, with the atoms held. Those are the states that were stable in r²SCAN or might become so, and the hybrid hasn't tested any other charge. The valence-band top is the perfect cell's highest level, moved by r²SCAN's step from its k-point to the true top, and the gap of 2.1 eV is HSE06's by our DFT code. These values leave out spin–orbit coupling, which narrows the ground state's gap by 0.04 eV.", "As the Fermi level rises through the gap, the defect's charge goes from +1 to −1. (+1/−1) lies 1.87 eV above the valence-band top and 0.26 eV below the conduction-band bottom. It takes more than one electron at once (negative U), and there the charge 0 lies 0.25 eV higher by a hydrogen-like estimate.", "Counting from the valence-band top, the study from r²SCAN+rVV10's energies, in the same gap, has (+1/−1) at 1.63 eV.", "At a charge of +1, one Br atom nearby moves 1.7 Å towards the site, and then has 3 Hg at 2.67 to 3.08 Å. At a charge of −1, one Hg atom nearby moves 2.2 Å, into the empty site, and then has 4 Hg at 3.20 to 3.87 Å, 1 Cl at 3.21 Å, 4 Br at 3.28 to 3.34 Å and 1 P at 3.90 Å.", "At a charge of −1 it has in effect become Hg on Cl's site beside a vacancy of Hg. No barrier to that change was calculated, so a plain vacancy may persist, with other levels. Only the nearest neighbours are listed, so longer bonds may be left out."]}, "run_times": {"this_property": ["Our DFT code, r²SCAN single point, 2 runs (10 atoms): 13 s (45 k-points) and 25 s (175 k-points) on 4 vCPUs (Intel Xeon).", "Our DFT code, r²SCAN single point with band energies (10 atoms, 45 k-points, bands at 104 k-points): 10 s on 16 vCPUs (Intel Xeon).", "Our DFT code, r²SCAN single point with band energies, 3 runs (10 atoms): from 11 s (45 k-points, bands at 11 k-points) to 18 s (45 k-points, bands at 31 k-points) on 4 vCPUs (Intel Xeon), summing to 44 s.", "Our DFT code, HSE06 single point with band energies (10 atoms, 45 k-points, bands at 6 k-points): 82 s on 16 vCPUs (Intel Xeon).", "Our DFT code, r²SCAN DFPT Γ-point phonons, permittivity and Born charges with their ground state (10 atoms, 60 k-points, further k-points of its own for the field's response): 1.7 min on 16 vCPUs (Intel Xeon).", "Our DFT code, r²SCAN DFPT Γ-point phonons with their ground state (10 atoms, 245 k-points): 94 s on 16 vCPUs (Intel Xeon).", "pydefect, finite-size charge corrections, 16 runs: 2 to 3 s each on 4 vCPUs, summing to 33 s.", "Its runs, timed or not, include those on the perfect crystal, and the semilocal search for the defect's structures."]}}